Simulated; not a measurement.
{"material": "amorphous Ti₄₈Ni₃₇Zr₁₅", "family": "amorphous metals", "design": {"base": "Ti", "second": "Zr", "second_percent": 15, "third": "Ni", "third_percent": 37, "fourth": null, "fourth_percent": 0}, "nominal_atomic_percent": {"Ni": 37.0, "Ti": 48.0, "Zr": 15.0}, "method": "One cell of this glass, which learned potentials quenched from the melt and DFT then relaxed. One cell's values scatter about the glass's. So fast a quench leaves more disorder than a real glass has, and the composition may really crystallise or unmix. VASP then calculated the cells in r²SCAN at one k-point, without spin. A cell counts as relaxed if no force is over 0.15 eV/Å. For the moduli, our DFT code relaxed the atoms of this cell further, to a tolerance of 0.01 eV/Å, in r²SCAN at one k-point, at VASP's volume and with spin treated as in VASP. No atom moved by more than 0.02 Å. Our DFT code then relaxed the atoms again under each of six strains, at ±1%. A cell gives no moduli if an atom then moves by over 0.15 Å. One k-point is coarse for a metal, so a finer mesh could move the moduli either way. The moduli are Voigt's averages, an upper bound. Neighbours are counted within the mean of their solid-angle shells, and their means are over the atoms. The mean bond length averages each kind of bond's median. The formation energy is from the elements' crystals and molecules, whose runs had their own cutoff and k-meshes, with no correction.", "check_against_measurements": {"summary": "Against measurements on amorphous metals, this method's mean error, and its root-mean-square error in a change, were: density 3% high and 9% (31 cases); Young's modulus 9% low and 17% (58 cases, and 2 with no value). Over amorphous materials of all sorts, they were 1% high and 2% for 50 bond lengths, and 1% high and 13% for 53 coordination numbers. No formation energy or thermal conductivity was compared. Magnetisations were compared almost only for alloys rich in Fe, Co and Ni. The spins start parallel, so a dilute alloy can keep a moment here and really be no ferromagnet, as Co₄₅Y₅₅ did, with 0.12 T. Moduli for which DFT relaxed the atoms under strain, as here, weren't compared with measurements. In those that were, a learned potential proposed how the atoms shift, which relaxes them less fully, and so gives stiffer values. So this record's method is probably further below measured moduli, on average, than that comparison shows.", "properties": {"density": {"bar": "missed, with an error in a change of 9%, against a bar of 5.5% and 80% for predicting no change", "least_change_taken_as_resolved": "10%"}, "Young's modulus": {"bar": "unchecked", "least_change_taken_as_resolved": "22%"}}}, "atoms_in_the_cell": {"Ni": 37, "Ti": 48, "Zr": 15}, "density_g_per_cm3": 6.31, "youngs_modulus_gpa": 92.807, "mean_coordination": 12.42, "mean_bond_length_angstrom": 2.807, "formation_energy_ev_per_atom": -0.194, "bulk_modulus_gpa": 134.279, "shear_modulus_gpa": 33.509, "failures": [], "structure_from_the_learned_potential": {"cubic_cell_side_angstrom": 11.547, "positions_angstrom": {"Ni": [[8.624, 2.773, 1.697], [2.92, 6.417, 9.107], [5.652, 3.376, 9.659], [10.496, 5.901, 10.26], [10.596, 2.679, 8.706], [11.167, 7.623, 0.293], [5.742, 2.313, 2.408], [2.854, 5.114, 6.85], [9.191, 4.76, 8.33], [2.944, 3.797, 10.052], [3.738, 7.953, 11.129], [4.508, 0.088, 6.162], [8.235, 11.354, 10.482], [0.585, 10.344, 5.219], [1.301, 4.449, 3.192], [9.502, 7.346, 3.949], [7.602, 9.602, 8.945], [7.81, 1.676, 5.686], [6.681, 7.95, 5.394], [4.592, 0.607, 0.899], [8.136, 2.621, 9.262], [9.673, 2.043, 3.744], [2.849, 3.579, 4.973], [1.128, 3.08, 6.839], [2.986, 11.283, 4.253], [7.522, 9.074, 0.003], [3.357, 10.57, 10.948], [0.458, 2.731, 4.501], [6.768, 11.038, 1.156], [11.195, 5.107, 1.0], [3.181, 6.894, 1.812], [0.466, 3.485, 10.841], [0.06, 11.331, 0.829], [4.783, 9.518, 4.87], [10.12, 10.083, 8.966], [4.383, 3.06, 0.617], [0.142, 9.163, 7.357]], "Ti": [[2.266, 4.234, 1.082], [6.236, 7.254, 1.015], [5.889, 7.732, 9.743], [2.757, 6.034, 4.522], [7.292, 6.235, 3.412], [10.476, 1.088, 10.476], [2.616, 9.837, 6.478], [0.034, 0.189, 7.305], [8.633, 5.692, 5.681], [9.532, 3.801, 10.979], [9.281, 0.205, 1.493], [7.343, 5.246, 9.941], [7.058, 3.717, 7.28], [5.666, 10.566, 10.327], [8.865, 7.664, 9.638], [3.521, 0.012, 8.321], [5.105, 11.363, 3.203], [5.61, 9.635, 7.55], [1.608, 6.182, 11.144], [3.805, 2.867, 7.622], [7.499, 0.94, 3.279], [4.747, 4.603, 2.888], [6.815, 10.911, 5.527], [3.276, 8.806, 8.955], [6.999, 4.492, 1.236], [9.948, 4.87, 3.365], [3.014, 2.17, 2.78], [1.636, 7.195, 7.066], [4.129, 1.539, 10.22], [0.651, 6.693, 2.523], [10.404, 6.643, 7.469], [4.378, 7.498, 6.532], [0.353, 5.16, 5.503], [4.932, 7.416, 3.56], [0.297, 7.938, 9.459], [7.12, 6.726, 7.565], [5.421, 5.228, 5.537], [11.488, 7.94, 5.099], [6.043, 1.093, 8.217], [7.488, 3.671, 4.093], [4.933, 5.338, 8.352], [1.882, 1.562, 0.111], [1.465, 1.946, 8.964], [1.623, 8.816, 0.669], [4.537, 9.304, 1.412], [2.208, 1.267, 5.807], [9.937, 9.682, 11.28], [2.562, 11.115, 1.674]], "Zr": [[6.95, 1.8, 11.44], [9.02, 6.72, 1.05], [10.809, 9.281, 2.578], [9.657, 11.242, 4.907], [7.516, 9.298, 3.005], [11.276, 2.658, 1.734], [5.202, 2.229, 5.106], [9.986, 2.997, 6.202], [0.746, 4.833, 8.635], [2.322, 8.886, 3.632], [4.536, 5.46, 11.296], [0.505, 0.461, 3.401], [8.942, 8.943, 6.633], [1.076, 10.709, 9.878], [8.734, 0.437, 7.883]]}}, "structure_relaxed_by_dft": {"cubic_cell_side_angstrom": 11.539, "positions_angstrom": {"Ni": [[8.556, 2.82, 1.828], [3.055, 6.502, 9.091], [5.607, 3.402, 9.818], [10.574, 5.791, 10.188], [10.624, 2.829, 8.713], [11.111, 7.602, 0.177], [5.772, 2.262, 2.435], [2.917, 5.201, 6.788], [9.026, 4.732, 8.418], [2.972, 3.775, 10.101], [3.802, 8.038, 11.157], [4.519, 0.014, 6.081], [8.223, 11.431, 10.428], [0.603, 10.238, 5.113], [1.461, 4.413, 3.174], [9.116, 7.73, 4.201], [7.665, 9.564, 9.06], [7.838, 1.705, 5.719], [6.685, 7.949, 5.383], [4.56, 0.624, 0.956], [8.11, 2.528, 9.325], [9.728, 1.965, 3.84], [2.928, 3.581, 4.975], [1.205, 3.096, 6.797], [2.999, 11.187, 4.171], [7.709, 9.188, 0.107], [3.371, 10.603, 10.985], [0.55, 2.72, 4.457], [6.737, 11.071, 1.182], [11.259, 5.121, 0.976], [3.194, 6.898, 1.766], [0.46, 3.521, 10.813], [0.053, 11.296, 0.781], [4.728, 9.429, 4.768], [10.118, 10.258, 8.889], [4.377, 3.069, 0.66], [0.021, 9.194, 7.23]], "Ti": [[2.229, 4.208, 1.001], [6.395, 7.334, 0.782], [5.786, 7.737, 9.576], [2.892, 6.023, 4.487], [7.306, 6.24, 3.448], [10.475, 1.123, 10.334], [2.545, 9.865, 6.485], [0.01, 0.235, 7.28], [8.495, 5.629, 5.725], [9.495, 3.763, 10.989], [9.262, 0.253, 1.36], [7.282, 5.26, 10.107], [7.083, 3.636, 7.33], [5.692, 10.511, 10.412], [8.807, 7.536, 9.733], [3.537, 0.105, 8.179], [5.159, 11.419, 3.225], [5.707, 9.673, 7.612], [1.654, 6.347, 11.07], [3.755, 2.858, 7.656], [7.599, 0.928, 3.391], [4.71, 4.466, 2.914], [6.787, 10.807, 5.524], [3.231, 8.842, 8.974], [6.939, 4.503, 1.23], [10.067, 5.118, 3.582], [2.953, 2.124, 2.833], [1.602, 7.262, 7.006], [4.039, 1.511, 10.278], [0.781, 6.635, 2.453], [10.402, 6.345, 7.4], [4.385, 7.551, 6.59], [0.543, 5.15, 5.463], [5.03, 7.355, 3.471], [0.083, 7.955, 9.28], [7.044, 6.648, 7.55], [5.462, 5.189, 5.524], [11.294, 7.785, 5.0], [6.041, 1.125, 8.306], [7.573, 3.692, 4.091], [4.908, 5.246, 8.315], [1.672, 1.532, 0.124], [1.428, 1.937, 8.908], [1.535, 8.906, 0.619], [4.482, 9.282, 1.498], [2.205, 1.231, 5.701], [10.003, 9.716, 11.135], [2.546, 11.123, 1.684]], "Zr": [[6.902, 1.817, 11.491], [9.061, 6.483, 1.095], [10.698, 9.172, 2.474], [9.667, 11.002, 4.952], [7.439, 9.327, 2.972], [11.17, 2.764, 1.837], [5.247, 2.218, 5.189], [10.054, 3.035, 6.195], [0.959, 4.856, 8.64], [2.224, 8.822, 3.623], [4.516, 5.502, 11.354], [0.386, 0.404, 3.333], [8.931, 8.822, 6.795], [1.172, 10.724, 9.745], [8.639, 0.445, 7.816]]}}, "run_times": ["tight r²SCAN relaxation in our DFT code, 6 runs (100 atoms): 38 to 96 s each on 16 vCPUs (AMD EPYC).", "r²SCAN relaxations in our DFT code at a strain of each sign, 32 runs (100 atoms): 73 to 294 s each on 16 vCPUs (AMD EPYC, Intel Xeon)."]}